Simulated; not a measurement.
{"formula": "Rb3InP2", "space_group": "P-1", "property": "band gap", "method": {"name": "HSE06, without phonons or spin–orbit coupling, but for the values that name the coupling", "program": "dft", "known_error": "In our tests on 150 semiconductors to which it gave 1 to 4 eV, HSE06 missed the measured gap by 0.3 eV on average, and was up to about 1 eV too narrow in ionic ones."}, "notes": ["Coordinates of k are in the reciprocal axes of the conventional cell."], "structure": {"cell": {"a": 9.358, "b": 12.437, "c": 15.808, "alpha": 97.32, "beta": 106.85, "gamma": 106.39}, "sites": [["Rb", "2i", 0.0209, 0.0976, 0.1964], ["Rb", "2i", 0.0206, 0.2654, 0.82], ["Rb", "2i", 0.0786, 0.3938, 0.0918], ["Rb", "2i", 0.1474, 0.5871, 0.4746], ["Rb", "2i", 0.1628, 0.0782, 0.6541], ["Rb", "2i", 0.2149, 0.5856, 0.756], ["Rb", "2i", 0.3171, 0.8798, 0.4819], ["Rb", "2i", 0.3317, 0.7449, 0.119], ["Rb", "2i", 0.3845, 0.8781, 0.9143], ["Rb", "2i", 0.3971, 0.3964, 0.3562], ["Rb", "2i", 0.4171, 0.0628, 0.2513], ["Rb", "2i", 0.4637, 0.4226, 0.8053], ["In", "2i", 0.0762, 0.2314, 0.4422], ["In", "2i", 0.1746, 0.1083, 0.0113], ["In", "2i", 0.4229, 0.3545, 0.0085], ["In", "2i", 0.4384, 0.2827, 0.5788], ["P", "2i", 0.1234, 0.8994, 0.0384], ["P", "2i", 0.1885, 0.8048, 0.6602], ["P", "2i", 0.2303, 0.3778, 0.5906], ["P", "2i", 0.2765, 0.1284, 0.4316], ["P", "2i", 0.2858, 0.5112, 0.9624], ["P", "2i", 0.2937, 0.6588, 0.3129], ["P", "2i", 0.3139, 0.1547, 0.8907], ["P", "2i", 0.3737, 0.2773, 0.1485]], "relaxed_in": "r²SCAN+rVV10", "starting_structure": "a calculated one from the Materials Project"}, "values": {"band_gap_eV": 1.15, "gap_type": "direct", "valence_top_at": "Γ", "conduction_bottom_at": "Γ", "least_direct_gap_eV": 1.15, "band_gap_with_spin_orbit_eV": 1.15}, "ground_state": {"method": "r²SCAN+rVV10", "program": "dft", "energy_above_hull_meV_per_atom": 5, "band_gap_eV": 0.81, "magnetic_order": "none"}, "notes_on_the_results": {"notes": ["The valence bands are as high at the zone-boundary point k = (0, 0, 0.5), to within 0.01 eV.", "Spin–orbit coupling doesn't change the gap in r²SCAN on this structure, and so is taken not to change HSE06's.", "The remaining notes are on the crystal's structure and ground state.", "The crystal lies 5 meV per atom above another structure of this formula, one built by analogy with a form of K₃InP₂, in space group Ibam."]}, "run_times": {"this_property": ["HSE06 single point with band energies (48 atoms, 4 k-points, bands at 6 k-points): 77 s on 32 vCPUs (Intel Xeon).", "r²SCAN single point, 2 runs (48 atoms): 15 s (8 k-points) and 31 s (24 k-points) on 16 vCPUs (AMD EPYC).", "r²SCAN single point with band energies, 2 runs (48 atoms, 18 k-points): 49 s (bands at 29 k-points) and 80 s (bands at 66 k-points) on 16 vCPUs (AMD EPYC).", "r²SCAN+SOC single point with band energies (48 atoms, 12 k-points, with a search for the band edges over many further k-points): 95 s on 16 vCPUs (AMD EPYC).", "Together these used 1.9 vCPU-hours.", "Of these, the runs added for a study of the band edges with spin–orbit coupling (methods run: r²SCAN, r²SCAN+SOC) used 72 vCPU-minutes.", "A calculation may also rest on runs that weren't added for it."]}}